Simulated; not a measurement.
{"material": "amorphous SiO₂/largely crystalline HfO₂ with an oxide layer of 75% B and 25% Hg", "family": "dipole layers between amorphous silica and largely crystalline hafnia", "design": {"dopant": "Hg", "codopant": "B", "share": 75}, "added_cations_1e14_per_cm2": {"B": 5.44, "Hg": 1.81}, "method": "Learned potentials made this structure. NEP89 quenched the two films, and PET-MAD relaxed them, and then, with every mass set to 25 u, melted the middle of the stack at 5000 K, held it at 3200 K for 4.5 ps, cooled it to 1400 K in 9 ps and then to 100 K, and relaxed it. r²SCAN at 500 eV (PAW, Γ point, dipole correction) then relaxed it for up to 12 steps, towards 0.12 eV/Å. Atoms tagged 0 stayed where the potentials put them, and those tagged 2 moved as one body. The undoped stacks' and crystalline oxides' values were calculated beforehand in the DFT code, with the same PAW files. A threshold shift is the vacuum step of a blank, which is the same stack with a layer of HfO₂, less this stack's.", "check_against_measurements": "This method missed its check: for six elements, differences between mean shifts were 0.32 V off, where 0.25 was allowed and predicting no change gives 0.44. That supports a large change's direction, and not its size. The other quantities are unchecked. No measured shift was compared for B. No measured shift was compared for Hg.", "limits": "There is no silicon channel, gate metal or fixed charge, and the layer was put at the interface by hand. The potentials have no explicit long-range electrostatics. PET-MAD's energies favour large dipoles more than r²SCAN's do, so it probably exaggerates differences between layers. The slab's free faces can set its gap. The melt's height is fixed by an assumed volume for each oxide, which the added thickness mostly repeats.", "note": "This is one small glass. Its step scatters from glass to glass by 0.6 to 1.2 V, depending on the layer, so only the mean of many is a prediction. A state's shares are as the DFT code divides it among the atoms, and another division would give other shares.", "zero_of_the_shifts": "The blank only adds HfO₂ to HfO₂, which should shift nothing, yet its vacuum step lies 0.26 ± 0.05 V from that of the stack with no layer, for an unknown cause. So the zero of these shifts is unsure by about that much, and those from the blank were mostly more negative than the measured ones.", "threshold_shift_of_all_cells_V": {"mean": -0.563, "standard_error": 0.1, "cells": 96, "mean_from_the_stack_with_no_layer": -0.303}, "r2SCAN": {"vacuum_step_hafnia_less_silica_eV": -1.547, "slab_gap_eV": 4.09, "highest_filled_state_shares": {"Si": 0.0, "O": 0.9, "Hf": 0.04, "B": 0.01, "Hg": 0.05}, "lowest_empty_state_shares": {"Si": 0.02, "O": 0.5, "Hf": 0.07, "B": 0.03, "Hg": 0.38}, "threshold_shift_V": -0.079, "largest_force_left_eV_per_angstrom": 0.094, "dopants": {"B": {"effective_coordination_number": 2.97, "oxygen_bond_angstrom": 1.37, "share_of_its_oxygens_on_Si": 0.31, "share_of_its_oxygens_on_Hf": 0.56}, "Hg": {"effective_coordination_number": 2.15, "oxygen_bond_angstrom": 2.046, "share_of_its_oxygens_on_Si": 0.25, "share_of_its_oxygens_on_Hf": 0.75}}, "Si_O_Si_bridges": 45, "oxygens_on_one_Si": 6, "O_O_bonds": 0}, "structure_from_the_learned_potentials": {"cell_angstrom": [10.5, 10.5, 29.0], "elements": "Si Si O O Si O O Si O Si Si Si O O O O Si Si O O O O Si O O O O O Si O Si O O O O O Si O Si O Si O O O O O O O O O Si O Si Si Si Si O Si O O O O O Si Si O O O O O O Si O O O O O O Hf O O O O O Hf O O Hf O Hf O O Hf O O O Hf Hf O Hf Hf O O Hf O O O O Hf Hf O Hf Hf Hf O O O O Hf O O O O O O O Hf O Hf Hf O O Hf O O O O Hf Hf Hf O Hf O O B O O B O Hg O B O B O O O B Hg O B O O", "tags": "1001111011100101110100101010010110101001110001111110100011100001001110101122122121122222211111211212222112122221212111122211111121222121212111221111111111111111111", "positions_angstrom": [[8.23, 5.83, 14.048], [10.06, 7.42, 6.412], [2.42, 7.739, 7.55], [3.523, 8.067, 9.905], [9.097, 0.81, 11.887], [0.956, 3.44, 9.689], [8.162, 5.736, 10.286], [6.4, 3.985, 6.958], [5.539, 10.273, 10.664], [2.617, 1.773, 12.079], [6.494, 3.76, 12.485], [7.18, 6.887, 6.105], [9.618, 8.591, 7.464], [3.936, 0.904, 12.429], [2.889, 2.609, 8.474], [0.695, 9.478, 9.746], [10.233, 3.373, 10.712], [7.759, 4.259, 9.731], [6.654, 5.325, 6.016], [10.23, 4.769, 11.552], [2.307, 5.9, 5.754], [6.117, 7.909, 5.375], [3.84, 4.69, 11.559], [0.992, 3.598, 6.948], [4.289, 4.464, 10.02], [8.722, 7.001, 5.546], [10.1, 7.412, 10.742], [6.251, 1.048, 8.522], [8.091, 9.01, 7.828], [5.13, 4.621, 12.547], [3.432, 8.661, 8.4], [2.086, 1.016, 10.712], [8.277, 1.048, 13.266], [0.709, 1.144, 8.396], [6.81, 3.62, 10.897], [4.889, 4.062, 7.528], [9.34, 6.136, 11.335], [2.571, 5.163, 8.229], [4.986, 8.916, 6.0], [1.716, 8.393, 11.893], [1.629, 0.219, 9.366], [9.888, 9.886, 11.925], [0.806, 8.001, 5.508], [0.138, 6.085, 7.172], [6.625, 2.439, 6.377], [6.193, 10.414, 13.204], [7.915, 0.94, 10.763], [8.859, 6.627, 12.79], [10.11, 2.062, 11.649], [9.013, 3.274, 9.688], [3.184, 7.807, 11.476], [2.778, 10.134, 8.393], [0.322, 8.795, 11.147], [1.266, 2.675, 8.283], [3.678, 4.028, 8.594], [6.469, 0.862, 6.897], [3.221, 6.192, 11.763], [4.942, 10.175, 12.176], [7.644, 4.449, 13.391], [7.447, 4.266, 8.157], [7.717, 10.283, 6.841], [4.834, 8.659, 7.606], [3.55, 8.438, 5.313], [6.835, 0.207, 9.811], [1.484, 5.181, 7.003], [7.299, 7.582, 7.591], [2.907, 3.393, 11.884], [7.709, 9.429, 9.322], [9.323, 2.155, 15.842], [5.354, 0.035, 5.972], [4.267, 8.699, 12.327], [2.321, 7.546, 5.935], [2.519, 0.789, 20.045], [7.969, 2.895, 17.716], [3.65, 4.301, 23.636], [6.095, 7.795, 23.683], [7.88, 0.869, 19.996], [6.415, 6.044, 21.871], [7.532, 0.796, 22.151], [5.06, 4.244, 19.82], [3.694, 6.04, 21.675], [5.25, 6.011, 18.095], [2.508, 7.76, 20.014], [8.949, 9.543, 21.674], [7.532, 4.295, 22.157], [8.903, 7.796, 23.632], [3.649, 0.796, 23.626], [2.283, 7.793, 22.153], [6.09, 0.791, 23.676], [1.447, 4.195, 18.237], [5.048, 8.003, 19.506], [0.002, 2.478, 17.891], [9.041, 9.636, 19.503], [7.83, 6.002, 18.051], [8.896, 0.798, 23.628], [0.851, 4.601, 16.156], [1.231, 7.844, 18.263], [10.197, 6.043, 23.26], [4.809, 6.304, 15.194], [2.283, 4.295, 22.157], [4.948, 9.541, 23.255], [6.414, 2.546, 21.869], [1.169, 9.544, 21.873], [6.412, 4.357, 18.263], [10.303, 7.611, 19.621], [6.094, 4.29, 23.687], [2.389, 6.028, 18.098], [8.942, 2.549, 21.675], [4.946, 6.042, 23.263], [2.28, 0.795, 22.156], [3.693, 2.551, 21.677], [9.08, 6.025, 19.624], [7.535, 7.793, 22.157], [4.028, 2.448, 19.538], [1.164, 6.043, 21.866], [10.324, 4.448, 19.38], [3.927, 4.037, 15.257], [0.022, 9.536, 18.046], [9.054, 2.477, 19.523], [8.901, 4.301, 23.633], [3.696, 9.541, 21.671], [1.163, 2.544, 21.866], [2.568, 9.488, 18.051], [7.797, 7.777, 20.027], [2.539, 4.319, 20.0], [7.785, 4.218, 19.99], [1.314, 0.669, 18.307], [0.086, 6.701, 16.916], [10.196, 9.543, 23.262], [3.848, 6.042, 19.553], [0.845, 7.791, 23.683], [0.839, 0.795, 23.684], [4.945, 2.544, 23.262], [2.553, 2.511, 18.111], [0.844, 4.291, 23.683], [5.003, 0.682, 19.461], [3.652, 7.794, 23.625], [3.854, 9.609, 19.629], [10.194, 2.544, 23.26], [6.591, 7.62, 18.258], [6.064, 4.474, 16.098], [5.091, 2.469, 15.857], [6.419, 9.542, 21.863], [8.942, 6.046, 21.674], [6.912, 1.086, 13.253], [7.031, 1.932, 15.733], [4.455, 0.649, 16.002], [5.972, 7.033, 15.382], [7.084, 6.769, 14.63], [1.35, 3.26, 14.599], [0.938, 1.102, 16.3], [10.428, 5.678, 16.044], [6.206, 2.293, 13.162], [4.898, 4.986, 15.513], [1.644, 1.723, 13.356], [10.329, 0.837, 19.731], [9.416, 5.529, 15.119], [8.096, 2.361, 16.426], [6.058, 10.389, 17.004], [5.185, 2.76, 17.809], [10.423, 1.908, 16.595], [7.612, 9.436, 18.047], [6.052, 7.974, 16.343]]}, "structure_after_r2SCAN": {"cell_angstrom": [10.5, 10.5, 29.0], "elements": "Si Si O O Si O O Si O Si Si Si O O O O Si Si O O O O Si O O O O O Si O Si O O O O O Si O Si O Si O O O O O O O O O Si O Si Si Si Si O Si O O O O O Si Si O O O O O O Si O O O O O O Hf O O O O O Hf O O Hf O Hf O O Hf O O O Hf Hf O Hf Hf O O Hf O O O O Hf Hf O Hf Hf Hf O O O O Hf O O O O O O O Hf O Hf Hf O O Hf O O O O Hf Hf Hf O Hf O O B O O B O Hg O B O B O O O B Hg O B O O", "tags": "1001111011100101110100101010010110101001110001111110100011100001001110101122122121122222211111211212222112122221212111122211111121222121212111221111111111111111111", "positions_angstrom": [[8.018, 5.54, 14.003], [10.06, 7.42, 6.412], [2.42, 7.739, 7.55], [3.51, 8.01, 9.883], [9.095, 0.786, 11.888], [0.92, 3.429, 9.69], [8.061, 5.675, 10.378], [6.4, 3.985, 6.958], [5.536, 10.24, 10.656], [2.562, 1.637, 12.086], [6.379, 3.546, 12.35], [7.18, 6.887, 6.105], [9.618, 8.591, 7.464], [3.896, 0.777, 12.424], [2.889, 2.609, 8.474], [0.676, 9.397, 9.707], [10.214, 3.378, 10.738], [7.702, 4.22, 9.738], [6.654, 5.325, 6.016], [10.205, 4.779, 11.57], [2.307, 5.9, 5.754], [6.117, 7.909, 5.375], [3.731, 4.565, 11.584], [0.992, 3.598, 6.948], [4.214, 4.394, 10.053], [8.722, 7.001, 5.546], [9.957, 7.411, 10.849], [6.251, 1.048, 8.522], [8.091, 9.01, 7.828], [5.03, 4.407, 12.538], [3.432, 8.661, 8.4], [2.033, 0.934, 10.702], [8.246, 0.895, 13.261], [0.709, 1.144, 8.396], [6.653, 3.506, 10.75], [4.889, 4.062, 7.528], [9.238, 6.1, 11.421], [2.571, 5.163, 8.229], [4.986, 8.916, 6.0], [1.689, 8.301, 11.848], [1.587, 0.167, 9.344], [9.934, 9.896, 11.905], [0.806, 8.001, 5.508], [0.138, 6.085, 7.172], [6.625, 2.439, 6.377], [6.159, 10.23, 13.205], [7.934, 0.92, 10.745], [8.708, 6.499, 12.899], [10.082, 2.08, 11.707], [8.975, 3.266, 9.743], [3.155, 7.708, 11.443], [2.778, 10.134, 8.393], [0.298, 8.753, 11.132], [1.266, 2.675, 8.283], [3.678, 4.028, 8.594], [6.469, 0.862, 6.897], [3.174, 6.097, 11.761], [4.921, 10.058, 12.155], [7.588, 4.208, 13.184], [7.447, 4.266, 8.157], [7.717, 10.283, 6.841], [4.834, 8.659, 7.606], [3.55, 8.438, 5.313], [6.83, 0.196, 9.81], [1.484, 5.181, 7.003], [7.299, 7.582, 7.591], [2.776, 3.27, 11.908], [7.697, 9.414, 9.319], [8.748, 1.573, 15.901], [5.354, 0.035, 5.972], [4.251, 8.582, 12.29], [2.321, 7.546, 5.935], [1.872, 0.026, 20.107], [7.315, 2.086, 17.782], [3.008, 3.532, 23.714], [5.453, 7.026, 23.762], [7.245, 0.1, 20.082], [5.773, 5.274, 21.95], [6.89, 0.026, 22.23], [4.431, 3.471, 19.902], [3.052, 5.271, 21.753], [4.633, 5.234, 18.168], [1.881, 7.006, 20.11], [8.307, 8.774, 21.753], [6.891, 3.525, 22.236], [8.261, 7.026, 23.71], [3.007, 0.027, 23.705], [1.642, 7.023, 22.231], [5.448, 0.022, 23.754], [0.796, 3.454, 18.374], [4.402, 7.237, 19.565], [-0.633, 1.754, 17.983], [8.412, 8.869, 19.586], [7.205, 5.231, 18.146], [8.255, 0.028, 23.706], [0.289, 3.874, 16.262], [0.62, 7.083, 18.433], [9.555, 5.274, 23.339], [4.506, 5.573, 15.077], [1.642, 3.525, 22.236], [4.306, 8.772, 23.333], [5.772, 1.776, 21.947], [0.527, 8.775, 21.952], [5.798, 3.587, 18.352], [9.684, 6.884, 19.791], [5.452, 3.521, 23.765], [1.794, 5.27, 18.207], [8.3, 1.779, 21.753], [4.304, 5.272, 23.341], [1.638, 0.026, 22.234], [3.051, 1.782, 21.755], [8.481, 5.272, 19.692], [6.893, 7.024, 22.235], [3.378, 1.69, 19.601], [0.523, 5.273, 21.944], [9.7, 3.664, 19.557], [3.512, 3.362, 15.141], [-0.603, 8.748, 18.127], [8.404, 1.707, 19.603], [8.259, 3.532, 23.711], [3.055, 8.772, 21.749], [0.522, 1.774, 21.944], [1.941, 8.726, 18.13], [7.162, 6.999, 20.101], [1.916, 3.543, 20.089], [7.15, 3.45, 20.063], [0.669, -0.101, 18.358], [-0.603, 5.784, 17.292], [9.554, 8.773, 23.34], [3.248, 5.272, 19.636], [0.203, 7.022, 23.761], [0.198, 0.026, 23.763], [4.304, 1.774, 23.34], [1.903, 1.772, 18.179], [0.202, 3.522, 23.761], [4.36, -0.068, 19.504], [3.011, 7.025, 23.704], [3.23, 8.859, 19.707], [9.553, 1.775, 23.338], [5.969, 6.839, 18.34], [5.566, 3.743, 16.191], [4.527, 1.755, 15.905], [5.778, 8.773, 21.942], [8.301, 5.276, 21.753], [6.876, 0.91, 13.222], [6.47, 1.296, 15.677], [3.991, -0.102, 15.964], [5.604, 6.36, 15.367], [6.758, 6.28, 14.634], [0.938, 2.736, 14.663], [0.306, 0.409, 16.362], [9.905, 4.972, 16.198], [6.172, 2.072, 12.972], [4.502, 4.276, 15.465], [1.61, 1.415, 13.361], [9.69, 0.073, 19.781], [9.13, 5.109, 15.098], [7.497, 1.687, 16.45], [5.532, 9.635, 17.023], [4.522, 2.03, 17.851], [9.815, 1.242, 16.664], [6.986, 8.672, 18.141], [5.554, 7.207, 16.414]]}, "run_times": ["melt and quench of 2 cells with the learned potential PET-MAD, 64 runs (163 atoms): 2,008 to 6,392 s each on 4 vCPUs (AMD EPYC, Intel Xeon).", "r²SCAN relaxation, 120 runs (163 atoms): 135 to 1,587 s each on 16 vCPUs (AMD EPYC, Intel Xeon).", "HSE06 single point, 3 runs (163 atoms): 745 to 1,022 s each on 16 vCPUs (Intel Xeon)."]}